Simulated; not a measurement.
{"formula": "MoB2", "space_group": "P6/mmm", "property": "electron–phonon coupling and superconductivity", "method": {"name": "An attempt at harmonic phonons and their coupling to the electrons by linear response in r²SCAN, without spin–orbit coupling", "program": "dft", "known_error": "In our tests, several metals that have been made had an imaginary phonon in PBEsol, and of the 48 that didn't, three had one in r²SCAN."}, "notes": ["The remaining notes are on the crystal's structure and ground state.", "A real form can lie above another if it is made at high pressure or temperature. DFT can also misrank two forms, as r²SCAN puts rutile above anatase, and hcp Co above bcc."], "values": {"electron_phonon_coupling_lambda": null, "superconducting_temperature_K": null}, "structure": {"cell": {"a": 3.017, "c": 3.324}, "sites": [["Mo", "1a", 0, 0, 0], ["B", "2d", "1/3", "2/3", 0.5]], "relaxed_in": "r²SCAN", "starting_structure": "a calculated one from the Materials Project"}, "ground_state": {"method": "r²SCAN", "program": "dft", "energy_above_hull_meV_per_atom": 178, "magnetic_order": "none"}, "notes_on_the_results": {"notes": ["No value is given. In r²SCAN it has an imaginary harmonic phonon, of 11.0i meV at q = (0, 0, 0.5) in the reciprocal axes of the cell that is given. The crystal may distort, or be held by its atoms' own motion, or the functional may be wrong. Over the two modes of that frequency, Mo has 100% of the atoms' mean square displacement. That displacement is 100% in the plane of a and b. Of the mean square motion between Mo and its nearest neighbours (B), 26% is along the bonds and the rest across them. The run stops at the first phonon past about 2.5i meV, so any that it hadn't reached may be more strongly imaginary.", "The remaining notes are on the crystal's structure and ground state.", "The crystal lies 178 meV per atom above another structure of this formula, one from the Materials Project in space group R-3m."]}, "run_times": {"this_property": ["r²SCAN single point (3 atoms, 448 k-points): 4 s on 4 vCPUs (AMD EPYC).", "r²SCAN relaxation, 2 runs (3 atoms): 8 s (1,584 k-points, 5 steps) and 14 s (9,680 k-points, 6 steps) on 4 vCPUs (AMD EPYC).", "r²SCAN DFPT electron–phonon coupling with its ground state, Boltzmann resistivity and Eliashberg equations, stopped early after an imaginary phonon (3 atoms, 12×12×12 k-mesh, 4×4×4 q-mesh): 56 s on 16 vCPUs (AMD EPYC).", "Together these used 17 vCPU-minutes."]}}